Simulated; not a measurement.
{"formula": "Ca2MgCu3Ga4", "space_group": "P-4m2", "property": "plasma frequency and Fermi velocity", "method": {"name": "r²SCAN", "program": "The DFT code and BoltzTraP2 26.3.1", "known_error": "In our tests on 28 metals, its plasma frequencies missed the measured ones by 13% in the median and were mostly too high, most of all in the magnets Fe and FeSn, at 1.7 and 2.6 times the measured."}, "notes": ["BoltzTraP2 interpolated the bands from 702 irreducible k-points. The sums over the Fermi surface are at 300 K, without spin–orbit coupling. The plasma frequency is Drude's, unscreened. All electrons are taken to have one mean free path λ, which isn't calculated. Correlations that make electrons heavier are left out."], "values": {"plasma_frequency_eV": 6.23, "rms_fermi_velocity_1e5_m_per_s": 7.96, "resistivity_times_mean_free_path_1e-16_ohm_m2": 10.3, "lowest_plasma_frequency_eV": 5.32, "highest_plasma_frequency_eV": 6.63, "resistivity_times_mean_free_path_along_best_axis_1e-16_ohm_m2": 8.88, "resistivity_times_mean_free_path_along_worst_axis_1e-16_ohm_m2": 15.2}, "structure": {"cell": {"a": 4.114, "c": 10.889}, "sites": [["Ca", "2g", 0, 0.5, 0.264], ["Mg", "1a", 0, 0, 0], ["Cu", "1b", 0.5, 0.5, 0], ["Cu", "2g", 0, 0.5, 0.6264], ["Ga", "1c", 0.5, 0.5, 0.5], ["Ga", "1d", 0, 0, 0.5], ["Ga", "2g", 0, 0.5, 0.8477]], "relaxed_in": "r²SCAN", "starting_structure": "a calculated one from the Alexandria database"}, "ground_state": {"method": "r²SCAN", "program": "dft", "energy_above_hull_meV_per_atom": 83, "magnetic_order": "none"}, "notes_on_the_results": {"notes": ["The plasma frequency is 6.63 eV in the ab plane and 5.32 along c, with a root mean square of 6.23. On their own k-mesh, these sums have 0.43 states per eV and atom at the Fermi level.", "The resistivity times λ is 8.88 × 10⁻¹⁶ Ω m² in the ab plane and 15.2 along c, with a harmonic mean of 10.3."]}, "run_times": {"this_property": ["r²SCAN single point with band energies (10 atoms, 256 k-points, bands at 50 k-points): 18 s on 4 vCPUs (AMD EPYC).", "r²SCAN single point with band energies, 6 runs (10 atoms, 256 k-points): from 13 s (bands at 126 k-points) to 37 s (bands at 320 k-points) on 16 vCPUs (AMD EPYC), summing to 2.7 min.", "BoltzTraP2, band interpolation and Boltzmann transport, 4 runs (10 atoms, 7 bands): from 9 s (50 irreducible k-points) to 14 s (702 irreducible k-points) on 4 vCPUs (Intel Xeon), summing to 43 s.", "Together these used 48 vCPU-minutes."]}}